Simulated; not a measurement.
{"formula": "BaIrAl9", "space_group": "P6_3/mmc", "property": "Mössbauer parameters", "of": {"nucleus": "193Ir"}, "method": {"name": "r²SCAN", "program": "dft", "known_error": "These runs use's own PAW data, which differ from the ground state's."}, "notes": ["Spin–orbit coupling is left out, which can move the gradients at and beside Ir. In our tests it moved some heavy elements' by next to nothing, and Bi's in Bi₂Se₃ by over half."], "values": {"sites": {"Ir": {"isomer_shift_mm_per_s": 0.79, "quadrupole_splitting_mm_per_s": -0.71, "Vzz_1e21_V_per_m2": -4.61, "asymmetry": 0, "Vzz_axis": "along c"}}}, "structure": {"cell": {"a": 7.577, "c": 8.392}, "sites": [["Ba", "2b", 0, 0, 0.25], ["Ir", "2c", "1/3", "2/3", 0.25], ["Al", "6h", 0.5268, 0.0536, 0.25], ["Al", "12k", 0.2104, 0.4208, 0.0117]], "relaxed_in": "r²SCAN", "starting_structure": "a guess, made by putting other elements into another crystal's structure, and relaxing or resizing it with learned potentials"}, "ground_state": {"method": "r²SCAN", "program": "dft", "energy_above_hull_meV_per_atom": 0, "magnetic_order": "none"}, "notes_on_the_results": {"notes": ["The parameters are for atoms at rest. Velocities are for the γ ray of 73 keV. The splitting has the sign of eQVzz, for the ground level's tabulated quadrupole moment Q of +751 mb (Stone, IAEA, INDC(NDS)-0833, 2021).", "By Löwdin's projections in the DFT code, Ir's d orbitals hold 8.20 electrons, and dxy + dx²−y² − (dxz + dyz)/2 − dz² is +0.04, with z along the axis of Vzz. These counts move charge from anions to cations, so they compare only between sites with like neighbours, and to about 0.03 electron. A positive imbalance makes Vzz more positive, but uneven p orbitals, which aren't counted, often outweigh it.", "The isomer shift is against Ir metal, from the density at the nucleus by a straight line that is fitted to the measured shifts of 7 sites. So few sites make the known error itself unsure, and five of them are complex ions, which we calculated in salts of our own choice."]}, "run_times": {"this_property": ["r²SCAN single point with electric field gradients (22 atoms, 648 k-points): 75 s on 4 vCPUs (Intel Xeon).", "r²SCAN single point with electric field gradients on a coarser k-mesh as a check (22 atoms, 294 k-points): 31 s on 4 vCPUs (Intel Xeon).", "r²SCAN single point (22 atoms, 294 k-points): 12 s on 16 vCPUs (AMD EPYC).", "Together these used 10 vCPU-minutes."]}}